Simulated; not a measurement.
{"material": "Ni₅Ga₃", "family": "compounds of solder joints and wire bonds", "design": {"compound": "Ni5Ga3", "pad": "Ni", "solder": "Ga"}, "formula": "Ni5Ga3", "started_from": "a measured structure of the plain compound (Bhan and Schubert, Journal of the Less-Common Metals 17, 73, 1969; Crystallography Open Database 1523251)", "space_group_of_that_start": "Cmmm", "method": "r²SCAN, at 0 K, with the cell and atoms relaxed and without spin–orbit coupling", "check_against_measurements": {"summary": "For plain compounds the change of volume passed its check against diffraction, where differences between two missed by 1.6 percentage points (root mean square, 106 crystals), or 2.1 for those of Fe and Co (19). Differences in the heat missed calorimetry's by 11 kJ for each mole of atoms on 44 crystals, and by 9 on 8 of Fe and Co. Young's modulus was compared with measurements on 15, one of them calculated in another structure, while Fe₃Al, tried later, gave no value. The energy above rivals is unchecked.", "properties": {"change of volume": {"bar": "met", "least_change_taken_as_resolved": "2.2 percentage points"}, "heat of reaction": {"bar": "missed, with an error in a change of 11 kJ for each mole of atoms, against a bar of 8 and 27 for predicting no change", "least_change_taken_as_resolved": "11.1 kJ/mol of atoms"}, "Young's modulus": {"bar": "missed, with an error in a ratio of a factor of 1.33, against a bar of 1.22 and 1.58 for predicting no change", "least_change_taken_as_resolved": "34%"}}}, "warnings": "The compound is in the lowest of the ordered structures that were tried, which isn't always the one that is known, and it may form only when hot or under pressure. Most measured compounds of Cu, Ni, Fe and Co give out more heat than is calculated, so a positive heat needn't mean that one doesn't form. The rivals are the elements and a list of binary compounds, calculated in the same way, with no solid solutions or ternary compounds. Phonons aren't tested.", "volume_change_on_forming_from_the_solid_elements_percent": -16.51, "heat_of_formation_kJ_per_mole_of_atoms": -34.64, "energy_above_its_rivals_kJ_per_mole_of_atoms": -0.39, "rivals_lowest_mixture_by_shares_of_the_atoms": {"Ni13Ga9": 0.786, "Ni3Ga": 0.214}, "largest_move_of_an_atom_on_relaxing_angstrom": 0.13, "largest_strain_of_the_cells_shape_percent": 0.7, "passes_the_test_of_stability": true, "test_of_stability": "On relaxing, no atom moves by over 0.6 Å and the cell's shape strains by at most 12%. The crystal also lies at most 5 kJ for each mole of atoms above its rivals, or, if the compound without additives already lies above its own rivals, at most 5 kJ more than that.", "volume_cubic_angstrom_per_atom": 11.496, "density_g_per_cm3": 9.075, "structure_before_relaxing": {"cell_angstrom": [[3.36, -3.765, 0.0], [3.36, 3.765, 0.0], [0.0, 0.0, 3.77]], "symbols": ["Ni", "Ni", "Ni", "Ni", "Ni", "Ga", "Ga", "Ga"], "fractional_positions": [[-0.0, 0.0, 0.0], [0.0, 0.5, 0.0], [0.5, 0.0, 0.0], [0.258, 0.258, 0.5], [0.742, 0.742, 0.5], [0.5, 0.5, 0.0], [0.764, 0.236, 0.5], [0.236, 0.764, 0.5]]}, "structure_after_relaxing": {"cell_angstrom": [[3.3424, -3.7192, 0.0], [3.3424, 3.7192, 0.0], [0.0, 0.0, 3.6992]], "symbols": ["Ni", "Ni", "Ni", "Ni", "Ni", "Ga", "Ga", "Ga"], "fractional_positions": [[-0.0, 0.0, 0.0], [-0.0, 0.5, 0.0], [0.5, -0.0, 0.0], [0.275, 0.275, 0.5], [0.725, 0.725, 0.5], [0.5, 0.5, 0.0], [0.78108, 0.21892, 0.5], [0.21892, 0.78108, 0.5]]}, "hill_moduli_GPa": {"young": 197.8, "bulk": 187.4, "shear": 74.7}, "elastic_constants_in_the_relaxed_structures_axes_GPa": [[235.6, 160.4, 169.4, 0.0, 0.0, -0.0], [160.4, 265.8, 126.1, 0.0, 0.0, -0.0], [169.4, 126.1, 274.4, 0.0, 0.0, -0.0], [0.0, 0.0, 0.0, 87.0, 0.0, 0.0], [0.0, 0.0, 0.0, 0.0, 100.4, -0.0], [-0.0, -0.0, -0.0, 0.0, -0.0, 111.3]], "elasticity": "Voigt order xx, yy, zz, yz, xz, xy, with engineering shears, from stresses under strains of about 1% with the atoms relaxed. The moduli are Hill's means for random grains.", "run_times": ["r²SCAN relaxation of the cell, 2 runs (8 atoms): 117 to 520 s each on 16 vCPUs (Intel Xeon).", "r²SCAN relaxation in a strained cell, 9 runs (8 atoms): 97 to 251 s each on 16 vCPUs (AMD EPYC, Intel Xeon).", "r²SCAN bands in the DFT code (8 atoms): 22 s on 16 vCPUs (Intel Xeon)."]}